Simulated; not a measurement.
{"formula": "CaF2", "space_group": "Fm-3m", "property": "the electronic and static permittivities, Born charges and optical vibrations at Γ", "method": {"name": "the dielectric response, starting from the crystal as relaxed in PBEsol", "program": "our DFT code", "run_in": "PBEsol", "as_run": ["Our DFT code calculated the response to a field and the vibrations at Γ by perturbation theory in PBEsol, for the relaxed crystal."], "by_quantity": ["birefringence: PBEsol, of the electrons alone, at long wavelengths; in size", "refractive index: PBEsol, of the electrons alone, at long wavelengths"], "in_general": "Perturbation theory gives the electronic permittivity and, except in most magnets, the Born charges. Where it can't take the ground state's functional, another stands in. Harmonic vibrations give the ions' part. Against measurements, r²SCAN's electronic permittivity was typically 5% off (HSE06's 2%), at worst 31% high or 66% low, and the top frequency 3%. Across 120 crystals, r²SCAN's static permittivity was typically 4% off below 20, and 21% above. Our DFT code gives the electrons' response and force constants. A repeat uses VASP. Our own scripts take slopes where runs give only forces or Berry phases, impose symmetry and sum rules, find the modes, and apply Gonze and Lee's formulas."}, "notes": ["Our DFT code calculated the response to a field and the vibrations at Γ by perturbation theory in PBEsol, for the relaxed crystal."], "structure": {"cell": {"a": 5.42}, "sites": [["Ca", "4a", 0, 0, 0], ["F", "8c", 0.25, 0.25, 0.25]], "relaxed_in": "PBEsol", "starting_structure": "a measured one from the Crystallography Open Database"}, "values": {"electronic_permittivity": 2.32, "static_permittivity": 8.1, "refractive_index": 1.525, "birefringence": 0, "lowest_optical_vibration_at_Γ_in_cm⁻¹": 249, "highest_vibration_at_Γ_without_the_longitudinal_shift_in_cm⁻¹": 319, "highest_vibration_at_Γ_with_the_longitudinal_shift_in_cm⁻¹": 465}, "notes_on_the_results": {"notes": ["Electronic permittivity ε∞, with the ions held: 2.32. Well below the gap and above the vibrations, the mean gives a refractive index of 1.525.", "Born charges in e, as means over directions: Ca +2.38, F −1.19.", "Static permittivity, with the ions free and the cell held: 8.08. The ions' part comes from the vibration at 249 cm⁻¹, whose kinetic energy is 51% F and 49% Ca.", "Optical vibrations at Γ, without the longitudinal shift, in cm⁻¹: 249* (×3), 319 (×3). Those marked * are infrared-active. The lowest one's kinetic energy is 51% F and 49% Ca, and the highest one's 100% F. With the field that a long polar wave brings, the highest frequency in any direction is 465 cm⁻¹, and that vibration's kinetic energy is 51% F and 49% Ca."]}, "run_times": {"this_calculation": ["Our DFT code, PBEsol DFPT Γ-point phonons, permittivity and Born charges with their ground state (3 atoms, 6×6×6 k-mesh): 12 s on 4 vCPUs (Intel Xeon)."]}}